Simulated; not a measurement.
{"formula": "Ba2CaTe3", "space_group": "P-3m1", "property": "point defect", "of": {"defect": "Ca on Ba's site"}, "method": {"name": "r²SCAN+rVV10 supercell at one k-point, searched from several starting structures in PBEsol, corrected for its size, and set against HSE06's band edges", "program": "VASP 6.6.1, with our DFT code for the band edges and the permittivity, and pydefect 0.10.1 for the correction"}, "notes": ["Charges from +2 to −2 were calculated, in a supercell of 48 atoms whose images lie 9.6 Å apart. There, at one mean-value k-point, away from Γ, VASP relaxed 15 defect structures with PBEsol, and then, with r²SCAN+rVV10, the best at each charge that the defect held. A relaxation stops, often at its first step in the second functional, once it is predicted to gain under 4 meV more in the first or 8 meV in the second, and that gain is counted. One that runs out of steps may have up to 50 meV left. The size correction (after Kumagai and Oba) uses a static permittivity of 11.4 to 11.5 by axis.", "The remaining notes are on the crystal's structure and ground state.", "The gap in r²SCAN+rVV10 is typically 20 to 30% too narrow, by our tests.", "With spin–orbit coupling a gap in r²SCAN+rVV10 is usually too narrow, so it needn't be nearer the real one than the gap without."], "caution": "Some of these results are doubtful; see the notes after them.", "values": {"host_band_gap_eV": 2.18, "stable_charges": [0], "transition_levels": [], "formation_energy_with_fermi_level_at_valence_band_top_eV": {"+2": 0.5, "+1": 0.31, "0": 0.12}, "formation_energy_with_fermi_level_in_mid_gap_eV": 0.12, "growth_for_these_energies": {"favours_the_defect": "most", "chemical_potentials_from_elements_at_0_K_eV": {"Ca": 0.0, "Ba": -0.37}, "in_equilibrium_with": ["the phases into which the crystal would decompose, in its place", "solid BaTe from the Materials Project", "solid CaTe from the Materials Project"]}}, "structure": {"cell": {"a": 4.797, "c": 11.804}, "sites": [["Ba", "2d", "1/3", "2/3", 0.3227], ["Ca", "1a", 0, 0, 0], ["Te", "1b", 0, 0, 0.5], ["Te", "2d", "1/3", "2/3", 0.8551]], "relaxed_in": "r²SCAN+rVV10", "starting_structure": "a calculated one from the Open Quantum Materials Database"}, "ground_state": {"method": "r²SCAN+rVV10", "program": "our DFT code", "energy_above_hull_meV_per_atom": 24, "magnetic_order": "none"}, "notes_on_the_results": {"notes": ["Aligned by the mean electrostatic potential, HSE06's valence-band top lies 0.25 eV below r²SCAN+rVV10's, and its conduction-band bottom 0.19 eV above r²SCAN+rVV10's, whose gap is 1.73 eV with the supercell's settings. These values leave out spin–orbit coupling, which narrows the ground state's gap by 0.24 eV. Unless it is said below, a deep level stays put while those edges move, so its depth changes by that edge's shift.", "The defect is neutral at every Fermi level, with no level in the gap. No positive state was found to be stable in the gap (though the crossing (+1/0) lies only 0.19 eV inside the valence band).", "At a charge of 0, it has 6 Te at 3.30 to 3.34 Å, where Ba had 6 Te at 3.47 Å.", "These energies put the crystal 24 meV per atom above its competing phases of other formulas, which is within the functional's error, so it is taken as level with them, which narrows the chemical potentials' range or fixes them.", "At a charge of +2 and +1, where it isn't stable, the last carriers may be the band's own, which only so small a cell holds near the defect. An electron that might trap itself beside it wasn't sought. Only the nearest neighbours are listed, so longer bonds may be left out."], "on_the_method": {"known_error": "This sort of defect wasn't checked systematically, but donors' levels deeper than 0.1 eV were 0.4 eV from measured ones on average, and anion vacancies' 0.6 eV; formation energies were 0.5 eV off for Schottky and Frenkel pairs, nearly all in halides, and a like calculation of neutral oxygen vacancies was 0.8 eV off."}}, "run_times": {"this_property": ["Our DFT code, r²SCAN single point, 2 runs (6 atoms): 6 s (50 k-points) and 13 s (243 k-points) on 4 vCPUs (AMD EPYC).", "Our DFT code, r²SCAN single point with band energies, 2 runs (6 atoms, 50 k-points): 10 s (bands at 20 k-points) and 15 s (bands at 52 k-points) on 4 vCPUs (AMD EPYC).", "Our DFT code, HSE06 single point with band energies (6 atoms, 50 k-points, bands at 1 k-point): 29 s on 16 vCPUs (AMD EPYC).", "Our DFT code, r²SCAN single point with band energies (6 atoms, 72 k-points, bands at 4 k-points): 6 s on 4 vCPUs (AMD EPYC).", "Our DFT code, r²SCAN DFPT Γ-point phonons, permittivity and Born charges with their ground state (6 atoms, 72 k-points, further k-points of its own for the field's response): 21 s on 16 vCPUs (AMD EPYC).", "pydefect, finite-size charge corrections, 18 runs: 1 to 7 s each on 4 vCPUs, summing to 51 s.", "Its runs, timed or not, include those on the perfect crystal, and any on an element, but not those behind its hull of competing phases."]}}